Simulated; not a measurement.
{"formula": "SrCN2", "space_group": "Pnma", "property": "point defect", "of": {"defect": "interstitial H"}, "method": {"name": "HSE06 supercell at one k-point, with the atoms held where r²SCAN left them after a search in PBEsol, and corrected for its size", "program": "VASP 6.6.1, with our DFT code for the band gap and the permittivities, and pydefect 0.10.1 for the correction", "known_error": "Hydrogen's levels were 0.09 eV from measured ones on average in eight semiconductors, though in wide gaps it came out deep where a shallow state is also seen."}, "notes": ["Charges from +1 to −1 were calculated, in a supercell of 64 atoms whose images lie 9.6 Å apart. There, at one mean-value k-point, away from Γ, VASP relaxed twelve defect structures with PBEsol, and then, with r²SCAN, the best at each charge that the defect held. A relaxation stops, often at its first step in the second functional, once it is predicted to gain under 4 meV more in the first or 8 meV in the second, and that gain is counted. One that runs out of steps may have up to 50 meV left. The size correction (after Kumagai and Oba) uses a static permittivity of 6.3 to 8.7 by axis.", "Only its likeliest places were calculated, so a lower one may have been missed. Only the nearest neighbours are listed, so longer bonds may be left out.", "The remaining notes are on the crystal's structure and ground state.", "The gap in r²SCAN is typically 20 to 30% too narrow, by our tests."], "caution": "Some of these results are doubtful; see the notes after them.", "values": {"host_band_gap_eV": 4.84, "stable_charges": [1, -1], "transition_levels": [{"charges": "+1/-1", "above_valence_band_eV": 2.83, "below_conduction_band_eV": 2.01}]}, "structure": {"cell": {"a": 12.448, "b": 3.966, "c": 5.401}, "sites": [["Sr", "4c", 0.1308, 0.25, 0.1131], ["C", "4c", 0.377, 0.25, 0.1143], ["N", "4c", 0.3274, 0.25, 0.9168], ["N", "4c", 0.4234, 0.25, 0.3151]], "relaxed_in": "r²SCAN", "starting_structure": "a calculated one from the Materials Project"}, "ground_state": {"method": "r²SCAN", "program": "our DFT code", "energy_above_hull_meV_per_atom": 0, "magnetic_order": "none"}, "notes_on_the_results": {"notes": ["VASP then ran HSE06 on three of the defect's structures and on the perfect cell, with the atoms held. Those are the states that were stable in r²SCAN or might become so, and the hybrid hasn't tested any other charge. The valence-band top is the perfect cell's highest level, moved by r²SCAN's step from its k-point to the true top, and the gap of 4.8 eV is HSE06's by our DFT code.", "As the Fermi level rises through the gap, the defect's charge goes from +1 to −1. (+1/−1) lies 2.83 eV above the valence-band top and 2.01 eV below the conduction-band bottom. It takes more than one electron at once (negative U), and there the charge 0 lies 0.63 eV higher.", "Counting from the valence-band top, the study from r²SCAN's energies, in the same gap, has (+1/−1) at 2.69 eV.", "At a charge of +1, it has 1 N at 1.03 Å. At a charge of −1, it has 3 Sr at 2.35 to 2.37 Å, 4 N at 2.63 to 2.80 Å and 3 C at 2.76 to 2.86 Å.", "HSE06 often makes so wide a gap too narrow, by a few tenths of an eV or, in the widest, by over 2 eV, so levels may lie further from one edge or both than is given, and one just inside the true gap may be missed."]}, "run_times": {"this_property": ["Our DFT code, r²SCAN single point (16 atoms, 40 k-points): 4 s on 4 vCPUs (Intel Xeon 6975P-C).", "Our DFT code, HSE06 single point with band energies (16 atoms, 30 k-points, bands at 4 k-points): 36 s on 16 vCPUs (AMD EPYC).", "Our DFT code, r²SCAN single point with band energies (16 atoms, 72 k-points, bands at 4 k-points): 8 s on 4 vCPUs (AMD EPYC 9R45).", "Our DFT code, r²SCAN DFPT Γ-point phonons, permittivity and Born charges with their ground state (16 atoms, 40 k-points, further k-points of its own for the field's response): 26 s on 16 vCPUs (AMD EPYC).", "pydefect, finite-size charge corrections, 15 runs: 2 to 3 s each on 4 vCPUs (AMD EPYC), summing to 37 s.", "Its runs, timed or not, include those on the perfect crystal, and the semilocal search for the defect's structures."]}}